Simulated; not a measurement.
{"fragment": "HI", "formula": "HI", "covered_by": "CH2CHCH2*, 3 in the cell, or 2.9 a nm²", "face": "Ir(111)", "about": "Part of a network of reactions for the thermal atomic layer deposition of Ir on itself. The slab was cut from the crystal at rev-vdW-DF2's lattice (a = 3.859 Å), and is 11.1 Å thick, with its lowest 67% of atoms held. In rev-vdW-DF2's tests of this slab with Cl, CO and an adatom, a finer k-mesh than the energies' moved an energy of adsorption by up to 0.02 eV (1.0%), a wider cell (where the site was the same) by 0.05 eV (2.3%), and more held layers by 0.06 eV (2.9%), where the percentages are of those energies' mean size.", "method": "Plane-wave PAW DFT in our DFT code. rev-vdW-DF2 made the structures and vibrations, from starts that learned potentials proposed, and r²SCAN+rVV10, optB88-vdW and RPBE are single points on those structures. optB88-vdW is close kin to rev-vdW-DF2, so their agreement shows little. RPBE has no dispersion, so it binds large fragments too weakly, to the slab and to each other. A star marks what is adsorbed. Energies are electronic, with no zero-point energy unless they say so. PET-MAD ran with D3 dispersion. The slab is Ir96, with its lowest 64 atoms held, in a cell of 1.03 nm² by 27.5 Å, with a dipole correction. Its k-mesh is 2×2 shifted for structures and 3×3 shifted for energies, which are extrapolated from a Gaussian smearing of 0.2 eV. Each energy had a search for lower electronic states. rev-vdW-DF2's also tested for a magnet, and the other methods have spin only where it found one. In a bond or a structure the slab's atoms are marked (s) and the layer's (l), and z is from the slab's highest atom under the layer alone. Atoms count as bonded within 1.22 times the sum of their covalent radii plus 0.1 Å, and hollows of different stacking aren't told apart. Wavenumbers are with the slab held still, so by the reduced mass the stretch of a bond to one of its atoms is too low, by up to about half where that atom is much the lighter. The layer is held still too, so the stretch of a heavy atom's bond to one of its light atoms can be several times too low. The layer's copies are spectators, and whatever the equation names is added to them. Every structure has that same count, which stay whole on the slab but are arranged anew, and its energy is taken against the layer alone, as its own search arranged it, which needn't be the lowest way. What is added can squeeze the spectators into the rest of a small cell, which can cost more than on a wide face at this coverage. Only a metal atom that is added, bare or in a complex, may bond to spectators, and not if one of its ligands is their like. Any other bond to one counts as another species, and so as another step. Whether such a layer would form, or last at a process's temperature, isn't tested here.", "the_layer_alone_in_rev-vdW-DF2": {"copies_by_their_bonds": {"C to 1 Ir (×3)": 3}}, "known_errors": ["Against 9 binding energies of H, O and small molecules on Ru, Rh and Ir, derived from measurements, the mean absolute error was 0.33 eV (29% of the mean size) in rev-vdW-DF2, 0.49 (43%) in r²SCAN+rVV10, 0.33 (29%) in optB88-vdW and 0.29 (25%) in RPBE. In rev-vdW-DF2, all of them were too strong. RPBE's error is mostly that of NH₃ and two alkanes, which it binds too weakly or not at all. In rev-vdW-DF2, 7 differences between them of over 0.2 eV (0.61 on average) were 25% off, and 100% had the right sign. So rev-vdW-DF2 missed our pass mark (0.2 eV and 25%, with differences under 50% off and 85% right in sign). Trends between faces are barely tested. No measured case had a halogen, a precursor or a large ligand, or was on Mo or a compound.", "That check is of clean faces. Among spectators only two values were checked, water's binding among O on Ru and CO's barrier to burning among O on Rh (with 0.44 of a layer, against the measured 0.5), and the mean absolute error was 0.18 eV (20% of the mean size) in rev-vdW-DF2, 0.33 (37%) in r²SCAN+rVV10, 0.18 (21%) in optB88-vdW and 0.27 (30%) in RPBE. These are too few for a pass.", "A lower arrangement may exist. A fragment that is no step's reactant has seldom had such a start.", "Of 161 random states and tops on covered faces, a search twice as long from another seed found one lower by over 0.1 eV for 29 (18%), by 1.12 eV at most, and only a higher one for 25. It found one for 1 of the 2 that had none.", "In 14 random cases with no spin in the narrower cells, VASP's r²SCAN+rVV10 gave the saddles' heights over their two ends within 0.008 eV of this program's on average (1.0% of their mean size), and 0.04 eV at worst."], "search": "The learned potential PET-MAD relaxed 56 starts, and then 32 changes to the lowest. One more had DFT's state on the clean face, held while the spectators settled. Some were set aside, as it broke up (30 starts). Another learned potential relaxed the lowest again. DFT relaxed 5 of the proposed structures.", "reaction": "HI(g) → HI*", "its_energy_eV": {"covered": {"rev-vdW-DF2": -0.66, "r²SCAN+rVV10": -0.76, "optB88-vdW": -0.72, "RPBE": 0.0, "range": "0.76 eV, 142% of their mean size (0.10 eV without RPBE)", "signs": "too near zero to tell"}, "clean": {"rev-vdW-DF2": -0.71, "r²SCAN+rVV10": -0.86, "optB88-vdW": -0.7, "RPBE": -0.08}}, "rise_from_the_clean_face_eV": {"rev-vdW-DF2": 0.05, "r²SCAN+rVV10": 0.1, "optB88-vdW": -0.02, "RPBE": 0.09, "range": "0.12 eV, of values near zero (0.12 eV without RPBE)", "signs": "too near zero to tell"}, "in_rev-vdW-DF2": {"bonded": "H to 1 Ir", "bonded_on_the_clean_face": "I to 1 Ir", "bonds_to_the_slab_Å": {"H2–Ir(s)": [1.74]}, "own_bonds_Å": {"I1–H2": 2.07}, "bader_charge_e": -0.33, "bader_charges_e": {"I1": -0.33, "H2": -0.0}, "work_function_eV": {"the_layer_alone": 4.14, "with_it": 5.14}, "wavenumbers_cm-1": "44 52 73 445 475 1073", "to_the_nearest_spectators_Å": ["I1–H(l) 2.84", "I1–H(l) 2.85", "I1–H(l) 2.86"], "structure_Å": "I1 0.00 0.00 3.66; H2 0.00 0.01 1.58; Ir(s) -0.02 0.04 -0.15; H(l) -1.86 -1.75 2.40; H(l) 2.45 0.74 2.40; H(l) -0.69 2.49 2.42"}, "doubts": ["Some of these results are doubtful; see the notes after them."], "notes_on_the_results": {"doubts": ["In rev-vdW-DF2 2 of 5 starts of HI* didn't stay as they were. The lowest of those became H* + I*, 1.35 eV below the given state, which may be short-lived.", "In rev-vdW-DF2 2 of 4 starts of HI* on the clean face didn't stay as they were. The lowest of those became H* + I*, 1.78 eV below the given state, which may be short-lived."]}, "run_times": ["a search for a fragment's layers with the learned potential PET-MAD (152 atoms): 3,305 s on 16 vCPUs (AMD EPYC).", "anneals by molecular dynamics, and relaxations with a learned potential, and not DFT (120 atoms): 92 s on one shared H100.", "relaxations with a learned potential, and not DFT, 2 runs (120 to 122 atoms): 2 s each on one shared H100.", "rev-vdW-DF2 relaxation of a slab in our DFT code, 9 runs (120 to 122 atoms): 122 to 567 s each on 16 vCPUs (AMD EPYC, Intel Xeon).", "rev-vdW-DF2 single point on a slab in our DFT code, with a search for lower electronic states, 4 runs (120 to 122 atoms): 62 to 1,953 s each on 16 vCPUs (AMD EPYC, Intel Xeon).", "a search for a fragment's poses with the learned potential PET-MAD (98 atoms): 182 s on 16 vCPUs (AMD EPYC).", "a search for a fragment's poses among spectators with the learned potential PET-MAD (122 atoms): 504 s on 16 vCPUs (AMD EPYC).", "a search for spectators' places around a held fragment with the learned potential PET-MAD (122 atoms): 161 s on 16 vCPUs (AMD EPYC).", "r²SCAN+rVV10 single point on a slab in our DFT code, with a search for lower electronic states, 2 runs (120 to 122 atoms): 332 to 380 s each on 16 vCPUs (AMD EPYC).", "optB88-vdW single point on a slab in our DFT code, with a search for lower electronic states, 2 runs (120 to 122 atoms): 81 to 291 s each on 16 vCPUs (AMD EPYC, Intel Xeon).", "RPBE single point on a slab in our DFT code, with a search for lower electronic states, 2 runs (120 to 122 atoms): 82 to 95 s each on 16 vCPUs (AMD EPYC).", "rev-vdW-DF2 force constants of an adsorbate by finite differences in our DFT code (122 atoms): 295 s on 16 vCPUs (Intel Xeon)."]}